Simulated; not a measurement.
{"formula": "K3Sr(BO3)2", "space_group": "P-3m1", "property": "band gap", "method": {"name": "HSE06, without phonons or spin–orbit coupling", "program": "dft", "known_error": "In our tests HSE06 and r²SCAN disagreed on which magnets are half-metals, as on Co₂MnSi and Co₂FeSi, and we have no test of one spin's gap against measurement."}, "notes": ["HSE06 exaggerates a metal's splitting of the spins, and can make a half-metal of one that really has no such gap, or no moments.", "The calculation keeps the crystal's symmetry, so it could miss a gap that needs orbitals or charges to order, or atoms to pair.", "The remaining notes are on the crystal's structure and ground state.", "r²SCAN can give a metal moments that are too large, or that the real one lacks, and can choose the wrong order."], "caution": "The crystal's structure or ground state is in some doubt; see the notes after the results.", "structure": {"cell": {"a": 5.72, "c": 6.889}, "sites": [["K", "1a", 0, 0, 0], ["K", "2d", "1/3", "2/3", 0.2455], ["Sr", "1b", 0, 0, 0.5], ["B", "2d", "1/3", "2/3", 0.7271], ["O", "6i", 0.1949, 0.8051, 0.727]], "relaxed_in": "r²SCAN", "starting_structure": "a calculated one from the Alexandria database"}, "values": {"band_gap_eV": 0.0, "gap_of_one_spin_eV": 5.38, "sizes_of_the_largest_moments_within_atomic_spheres_μB": {"O": 0.12}}, "ground_state": {"method": "r²SCAN", "program": "dft", "energy_above_hull_meV_per_atom": 37, "band_gap_eV": 0.0, "magnetic_order": "ferromagnetic", "kind_of_order_is_decided_in_this_method": false}, "notes_on_the_results": {"notes": ["It is a half-metal in HSE06: the majority spin has a gap of 5.38 eV, with the Fermi level about 1.1 eV above the gap's lower edge.", "In r²SCAN it is a half-metal too.", "The remaining notes are on the crystal's structure and ground state.", "The magnetic order is undecided, since a rougher run with opposed spins, which are slight within the atomic spheres, ended near or below parallel spins and wasn't followed up.", "The ground state's Fermi level lies about 0.4 eV below a gap of about 3.4 eV, with 1 hole between them for every 12 atoms. The crystal's carriers and moments are those of holes in its anions' p bands. A functional without exact exchange spreads such holes too far, and so can a hybrid on the same symmetric structure. A real crystal would probably trap them, on single anions or in bonds between two, and not be a magnetic metal."]}, "run_times": {"this_property": ["HSE06 single point with band energies (12 atoms, 100 k-points, bands at 6 k-points, spin-polarised): 31 s on 16 vCPUs (AMD EPYC)."]}}